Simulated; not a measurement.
{"formula": "Tl2PaBr6", "space_group": "P2_1/c", "property": "refractive index and optical absorption", "method": {"name": "r²SCAN+rVV10 by independent particles, moved to HSE06's gap, without excitons, local fields, phonons or spin–orbit coupling", "program": "dft", "known_error": "We have no test on magnets, and in our tests on 54 other crystals with direct gaps over 1.2 eV, it missed the refractive index measured below the gap by 3% on average."}, "notes": ["Spin–orbit coupling, which is left out, splits a partly filled f shell, and may change the gap and this spectrum markedly.", "The onsets share the error of HSE06's gap. We have no test on such magnets, and in our tests on four magnetic dioxides of actinides HSE06 missed the measured gap by 0.3 eV on average.", "Coordinates of k are in the reciprocal axes of the conventional cell.", "The remaining notes are on the crystal's structure and ground state.", "Few compounds of Pa have been made, so a missing competing phase is likelier than usual.", "A partly filled 5f shell has several states in r²SCAN, and a calculation can end in one that is up to 0.1 eV per atom above the lowest, with another gap and another ranking of the magnetic orders.", "r²SCAN puts the filled 5f levels of protactinium too high and the empty ones too low, so the real gap may be much wider than r²SCAN's, as it was by 1.5 to 2 eV in our tests of three dioxides.", "With spin–orbit coupling a gap in r²SCAN+rVV10 is usually too narrow, so it needn't be nearer the real one than the gap without.", "r²SCAN+rVV10 can choose the wrong magnetic order, or give one to a crystal that really has none."], "caution": "Some of these results are doubtful; see the notes after them.", "values": {"refractive_index_at_long_wavelengths": 1.92, "electronic_permittivity": 3.7, "refractive_index_at_589_nm": 1.96, "refractive_index_at_589_nm_by_polarisation": {"at 19° from a": 1.96, "along b": 1.97, "at 53° from c": 1.97}, "birefringence_at_long_wavelengths": 0.01, "birefringence_at_589_nm": 0.011, "abbe_number": 32, "onset_of_direct_absorption_at_1_per_μm_eV": 4.26, "onset_above_band_gap_eV": 1.03, "onset_of_direct_absorption_at_10_per_μm_eV": 5.88, "direct_absorption_at_589_nm_per_μm": 0, "efficiency_of_an_ideal_solar_cell_0.5_μm_thick_by_direct_absorption_percent": 0.3}, "structure": {"cell": {"a": 7.413, "b": 7.971, "c": 12.792, "beta": 124.17}, "sites": [["Tl", "4e", 0.278, 0.0826, 0.7524], ["Pa", "2a", 0, 0, 0], ["Br", "4e", 0.167, 0.0132, 0.2575], ["Br", "4e", 0.2313, 0.7018, 0.0424], ["Br", "4e", 0.3545, 0.1909, 0.0436]], "relaxed_in": "r²SCAN+rVV10", "starting_structure": "a calculated one from the Alexandria database"}, "ground_state": {"method": "r²SCAN+rVV10", "program": "dft", "energy_above_hull_meV_per_atom": 0, "magnetic_order": "ferromagnetic", "kind_of_order_is_decided_in_this_method": false}, "notes_on_the_results": {"notes": ["Every transition is moved up by 2.02 eV, which makes the least direct gap 3.25 eV, as in HSE06. The band gap in HSE06 is 3.23 eV, and without phonons nothing is absorbed between the two.", "The transition across r²SCAN+rVV10's least direct gap, at the zone-boundary point k = (0.5, 0, 0), is forbidden or nearly so: its Kane energy 2|p|²/m is under 0.01 eV. The first transition at that point whose mean Kane energy is 1 eV or more lies 3.06 eV higher.", "Direct absorption that is under 1 per μm, but can still matter in a thick piece, begins at the least direct gap of 3.25 eV.", "Some polarisation reaches 1 per μm at 4.23 eV, and at 4.40 eV all of them do, a spread of 0.17 eV. The first polarisation lies along b and the last at 9° from a, 90° apart.", "Up to 10 eV, the mean ε₂, smoothed by 0.1 eV, has peaks of 0.27 at 4.6 eV and 8.9 at 7.8 eV.", "The shift exceeds the gap that it corrects, so the strength of the absorption near the edge is uncertain. Where that absorption is strong, the index is uncertain too, even at long wavelengths. In a magnet one shift for all transitions is crude, and those within an ion's own shell, which colour many such crystals, are missing. With Tl and Pa, spin–orbit coupling could lower the edge by anything from almost nothing to about 1.2 eV, and no value from this spectrum is corrected for that. If p, d or f levels of Tl and Pa form a band edge, spin–orbit coupling mixes them, which can brighten a weak or forbidden transition, though not one that parity forbids, and can shrink the spread between polarisations. r²SCAN+rVV10 misplaces the f levels of Pa, so the transitions from or to them are unreliable.", "The remaining notes are on the crystal's structure and ground state.", "The ground state's moments on protactinium are the spins alone, without the orbital moments that spin–orbit coupling brings. The real moments on protactinium, and their order, may be quite different, or they may vanish.", "The magnetic order is undecided, since the lowest states are too close to rank with confidence. The spins lie 7.4 Å or more apart and hardly couple, so they would be paramagnetic at all but the lowest temperatures.", "The gap depends on the order: in r²SCAN+rVV10 and on the same k-points, another state, with opposed spins and no net moment, has a gap that is 0.06 eV wider."]}, "run_times": {"this_property": ["HSE06 single point with band energies (18 atoms, 12 k-points, bands at 8 k-points, spin-polarised): 17 min on 16 vCPUs (Intel Xeon).", "HSE06 single point with band energies (18 atoms, 12 k-points, bands at 8 k-points, spin-polarised): 9.0 min on 32 vCPUs (AMD EPYC).", "PBEsol+U single point, 2 runs (18 atoms, 4 k-points, spin-polarised): 19 to 31 s each on 4 vCPUs (Intel Xeon).", "PBEsol+U search for the lowest filling of the orbitals (18 atoms, 4 k-points, spin-polarised, light settings): 21 s on 4 vCPUs (Intel Xeon).", "r²SCAN+rVV10 single point with independent-particle optics, 2 runs (18 atoms, 72 k-points, spin-polarised): 2.3 min (1 k-point for the optics, 55 empty bands) and 32 min (131 empty bands, k·p interpolation between the k-points) on 16 vCPUs (Intel Xeon).", "Together these used 19 vCPU-hours."]}}